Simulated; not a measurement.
{"formula": "Hf2NiPd3Al2", "space_group": "P3m1", "property": "plasma frequency and Fermi velocity", "method": {"name": "r²SCAN", "program": "The DFT code and BoltzTraP2 26.3.1", "known_error": "In our tests on 28 metals, its plasma frequencies missed the measured ones by 13% in the median and were mostly too high, most of all in the magnets Fe and FeSn, at 1.7 and 2.6 times the measured."}, "notes": ["BoltzTraP2 interpolated the bands from 512 irreducible k-points. The sums over the Fermi surface are at 300 K, without spin–orbit coupling. The plasma frequency is Drude's, unscreened. All electrons are taken to have one mean free path λ, which isn't calculated. Correlations that make electrons heavier are left out."], "structure": {"cell": {"a": 4.211, "c": 8.435}, "sites": [["Hf", "1a", 0, 0, 0], ["Hf", "1b", "1/3", "2/3", 0.485], ["Ni", "1a", 0, 0, 0.3256], ["Pd", "1a", 0, 0, 0.6494], ["Pd", "1b", "1/3", "2/3", 0.1606], ["Pd", "1b", "1/3", "2/3", 0.8291], ["Al", "1c", "2/3", "1/3", 0.257], ["Al", "1c", "2/3", "1/3", 0.7398]], "relaxed_in": "r²SCAN", "starting_structure": "a calculated one from the Open Quantum Materials Database"}, "values": {"plasma_frequency_eV": 4.43, "rms_fermi_velocity_1e5_m_per_s": 4.49, "resistivity_times_mean_free_path_1e-16_ohm_m2": 12.4, "lowest_plasma_frequency_eV": 3.14, "highest_plasma_frequency_eV": 4.95, "resistivity_times_mean_free_path_along_best_axis_1e-16_ohm_m2": 10.3, "resistivity_times_mean_free_path_along_worst_axis_1e-16_ohm_m2": 21.2}, "ground_state": {"method": "r²SCAN", "program": "dft", "energy_above_hull_meV_per_atom": 18, "magnetic_order": "none"}, "notes_on_the_results": {"notes": ["The plasma frequency is 4.95 eV in the ab plane and 3.14 along c, with a root mean square of 4.43. On their own k-mesh, these sums have 0.60 states per eV and atom at the Fermi level.", "The resistivity times λ is 10.3 × 10⁻¹⁶ Ω m² in the ab plane and 21.2 along c, with a harmonic mean of 12.4."]}, "run_times": {"this_property": ["r²SCAN single point with band energies (8 atoms, 450 k-points, bands at 84 k-points): 27 s on 4 vCPUs (AMD EPYC).", "r²SCAN single point with band energies, 4 runs (8 atoms, 450 k-points): from 14 s (bands at 198 k-points) to 25 s (bands at 512 k-points) on 16 vCPUs (AMD EPYC), summing to 86 s.", "BoltzTraP2, band interpolation and Boltzmann transport, 3 runs (8 atoms, 5 bands): from 5 s (84 irreducible k-points) to 7 s (512 irreducible k-points) on 4 vCPUs (AMD EPYC), summing to 17 s.", "Together these used 26 vCPU-minutes."]}}